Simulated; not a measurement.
{"formula": "Mo6Fe3NiN2", "space_group": "P2_1", "property": "orbital make-up of the electronic states", "method": {"name": "r²SCAN, with Löwdin's projections of the states", "program": "our DFT code", "known_error": "In our tests on 61 crystals, our DFT code and VASP agreed within 0.05 eV on a centre and 1 point on a share nine times in ten, but another choice of orbitals often changes a share by 10 to 60% of itself, and typically moves a centre by 0.1 eV, or by 0.3 for an early metal's d and 0.7 for a metal's p."}, "notes": ["Our DFT code projects the states on free atoms' orbitals, made orthogonal by Löwdin's method, and our own script averages over energy, so counts and shares are approximate.", "A shell's centre is the mean energy of the middle 80% of its filled states, over all its element's atoms, and its marks are the means around their 10% and 90% points. Its count includes its share of the bonds, so a formally empty shell has one too.", "What a shell has below the lowest energy that is counted, as in the 2s bands of N, O and F, is left out, so its count can be short.", "Energies are from the Fermi level, and states are counted down to −12 eV. A shell may have gaps between its marks, so its centre is a mean and needn't be a level. Weight in a distant band can pull a mark far out, and the centre too.", "Densities of states are of both spins, and are converged to about 5%, except beside narrow peaks and in dips. Those at the Fermi level are averaged over about 0.1 eV, so beside a steep edge they take in its tail.", "The rest of the states lies in shells that aren't named, such as most elements' outer s, or in no orbital, as between the atoms. Most metals' empty p shells aren't projected on, so their neighbours' counts and shares take in part of that weight.", "The remaining notes are on the crystal's structure and ground state.", "r²SCAN can give a metal moments that are too large, or that the real one lacks, and can choose the wrong order."], "values": {"filled_shells": {"Mo 4d": {"electrons_per_atom": 5.1, "centre_eV": -3.04, "lower_mark_eV": -6.4, "upper_mark_eV": -0.7}, "Fe 3d": {"electrons_per_atom": 6.6, "centre_eV": -2.92, "lower_mark_eV": -4.6, "upper_mark_eV": -0.8}, "Ni 3d": {"electrons_per_atom": 8.8, "centre_eV": -2.16, "lower_mark_eV": -3.7, "upper_mark_eV": -0.8}, "N 2p": {"electrons_per_atom": 4.0, "centre_eV": -6.59, "lower_mark_eV": -8.1, "upper_mark_eV": -3.4}}, "states_at_the_fermi_level_per_eV_per_atom": 0.56, "mean_states_per_eV_per_atom_in_ranges_from_the_fermi_level": {"−1.5 to 0 eV": 0.82, "−0.3 to 0 eV": 0.62, "0 to 0.3 eV": 0.63, "0 to 1.5 eV": 0.82}, "shares_at_the_fermi_level_percent": {"Mo 4d": 49, "Fe 3d": 35, "Ni 3d": 8, "N 2p": 2, "the rest": 6}, "states_at_the_fermi_level_per_eV_per_atom_of_its_element": {"Mo 4d": 0.55, "Fe 3d": 0.79, "Ni 3d": 0.55, "N 2p": 0.068}}, "structure": {"cell": {"a": 6.684, "b": 6.667, "c": 6.701, "beta": 90.74}, "sites": [["Mo", "2a", 0.0468, 0, 0.0462], ["Mo", "2a", 0.1264, 0.3262, 0.2998], ["Mo", "2a", 0.202, 0.5799, 0.6234], ["Mo", "2a", 0.2936, 0.6745, 0.1257], ["Mo", "2a", 0.3784, 0.9188, 0.7949], ["Mo", "2a", 0.4553, 0.2522, 0.5475], ["Fe", "2a", 0.0718, 0.198, 0.6791], ["Fe", "2a", 0.3201, 0.3044, 0.9311], ["Fe", "2a", 0.4289, 0.0531, 0.1818], ["Ni", "2a", 0.1831, 0.9442, 0.4337], ["N", "2a", 0.125, 0.7513, 0.8717], ["N", "2a", 0.3744, 0.5025, 0.3758]], "relaxed_in": "r²SCAN", "starting_structure": "a calculated one from the Materials Project"}, "ground_state": {"method": "r²SCAN", "program": "our DFT code", "energy_above_hull_meV_per_atom": 39, "magnetic_order": "ferromagnetic"}, "notes_on_the_results": {"notes": ["Within 1.5 eV of the Fermi level the density of states, per eV and atom and averaged over about 0.1 eV, is highest (1.12) at the upper end of that range. Within 1.5 eV of the Fermi level it is lowest (0.56) at the Fermi level."]}, "run_times": {"this_property": ["Our DFT code, r²SCAN single point with density of states (24 atoms, 6×6×6 k-mesh, 10×10×10 k-mesh for the density of states, spin-polarised): 35 min on 16 vCPUs (Intel Xeon)."]}}